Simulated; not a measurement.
{"formula": "Fr2NaYbAt6", "space_group": "Fm-3m", "property": "orbital make-up of the electronic states", "method": {"name": "r²SCAN+rVV10, with Löwdin's projections of the states", "program": "our DFT code", "known_error": "In our tests on 61 crystals, our DFT code and VASP agreed within 0.05 eV on a centre and 1 point on a share nine times in ten, but another choice of orbitals often changes a share by 10 to 60% of itself, and typically moves a centre by 0.1 eV, or by 0.3 for an early metal's d and 0.7 for a metal's p."}, "notes": ["Our DFT code projects the states on free atoms' orbitals, made orthogonal by Löwdin's method, and our own script averages over energy, so counts and shares are approximate.", "A shell's centre is the mean energy of the middle 80% of its filled states, over all its element's atoms, and its marks are the means around their 10% and 90% points. Its count includes its share of the bonds, so a formally empty shell has one too.", "Energies are from the Fermi level, and states are counted down to −12 eV, or −17 for Yb 5d and At 6p. A shell may have gaps between its marks, so its centre is a mean and needn't be a level. Weight in a distant band can pull a mark far out, and the centre too.", "Densities of states are of both spins, and are converged to about 5%, except beside narrow peaks and in dips. Those at the Fermi level are averaged over about 0.1 eV, so beside a steep edge they take in its tail.", "The empty d shell of Fr isn't projected on, though those of Ca, Sr and Ba are. So the other atoms' figures take in part of that weight, and can read up to about a fifth higher than they would beside one of those three.", "The rest of the states lies in shells that aren't named, such as most elements' outer s, or in no orbital, as between the atoms. Most metals' empty p shells aren't projected on, so their neighbours' counts and shares take in part of that weight.", "The d shell of Yb is wide enough to take in part of the neighbours' states, so its weight in the filled states and at the Fermi level can be too high.", "These states are calculated without spin–orbit coupling, which would split At 6p and Yb 4f.", "The remaining notes are on the crystal's structure and ground state.", "Nearly all the compounds of At and Fr from which the hull is built are copies of like elements' compounds, so a missing competing phase is likelier than usual.", "r²SCAN binds trivalent Yb too weakly, by about 0.6 eV for each Yb atom beyond its usual error, and divalent YbCl₂ by 0.4, in our tests against measurement. It also puts Yb's filled 4f levels too high, which narrows the gap of a compound of divalent Yb or closes it. Spin–orbit coupling, left out unless a result names it, is strong in At. In our r²SCAN tests it raised four astatides' formation energies by 0.2 eV per At atom, lowered KAtF₄'s by as much, and narrowed the astatides' gaps by up to 0.9 eV.", "r²SCAN+rVV10 can give a metal moments that are too large, or that the real one lacks, and can choose the wrong order."], "caution": "The crystal's structure or ground state is in some doubt; see the notes after the results.", "structure": {"cell": {"a": 12.42}, "sites": [["Fr", "8c", 0.25, 0.25, 0.25], ["Na", "4a", 0, 0, 0], ["Yb", "4b", 0.5, 0.5, 0.5], ["At", "24e", 0.2521, 0, 0]], "relaxed_in": "r²SCAN+rVV10", "starting_structure": "a guess, made by putting other elements into another crystal's structure, with its cell estimated from like compounds, by learned potentials and a fit to DFT's volumes"}, "values": {"filled_shells": {"Yb 5d": {"electrons_per_atom": 1.9, "centre_eV": -3.51, "lower_mark_eV": -13.7, "upper_mark_eV": -1.1}, "Yb 4f": {"electrons_per_atom": 13.3, "centre_eV": -1.05, "lower_mark_eV": -1.8, "upper_mark_eV": -0.3}, "At 6p": {"electrons_per_atom": 5.5, "centre_eV": -1.24, "lower_mark_eV": -2.4, "upper_mark_eV": -0.3}}, "states_at_the_fermi_level_per_eV_per_atom": 0.93, "mean_states_per_eV_per_atom_in_ranges_from_the_fermi_level": {"−1.5 to 0 eV": 1.97, "−0.3 to 0 eV": 1.63, "0 to 0.3 eV": 0.33, "0 to 1.5 eV": 0.067}, "shares_at_the_fermi_level_percent": {"At 6p": 60, "Yb 4f": 39, "the rest": 1}, "states_at_the_fermi_level_per_eV_per_atom_of_its_element": {"Yb 5d": 0.013, "Yb 4f": 3.68, "At 6p": 0.93}}, "ground_state": {"method": "r²SCAN+rVV10", "program": "our DFT code", "energy_above_hull_meV_per_atom": 24, "magnetic_order": "ferromagnetic", "kind_of_order_is_decided_in_this_method": false}, "notes_on_the_results": {"notes": ["Within 1.5 eV of the Fermi level the density of states, per eV and atom and averaged over about 0.1 eV, is highest (3.13) at the lower end of that range. Within 1.5 eV of the Fermi level it is lowest (0.000) at the upper end of that range.", "The remaining notes are on the crystal's structure and ground state.", "One compound that might be among its lowest competing phases, Yb₆At₁₃ (structure by analogy, space group P-1, with 38 atoms in its primitive cell), went uncalculated, so the energy above the hull may be too low.", "Spin–orbit coupling takes the ground state's largest spin moment from 0.56 to 0.36 μB."]}, "run_times": {"this_property": ["Our DFT code, r²SCAN+rVV10 single point with density of states (20 atoms, 48 k-points, 384-point k-mesh for the density of states, spin-polarised): 7.7 min on 16 vCPUs (Intel Xeon)."]}}